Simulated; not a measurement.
{"formula": "NaTb(SO4)2·H2O", "space_group": "P3_121", "property": "electric field gradients and quadrupole couplings", "method": {"name": "r²SCAN", "program": "our DFT code", "known_error": "In our tests on 74 crystals, 83 quadrupole couplings of various elements lay typically 10% from the measured ones, and within 25% four times in five, though small ones can be far off."}, "notes": ["The gradients are for atoms at rest. Vzz is the tensor's principal value of largest size. A coupling is the size of eQVzz/h, for the isotope's tabulated quadrupole moment Q (Stone, IAEA, INDC(NDS)-0833, 2021). A site's number counts its element's sites in the structure's order.", "Our tests had no ²H. Where water or a CH₃, NH₃ or NH₄ group turns, a measured coupling is an average, and can be far smaller.", "Any hyperfine field from the 4f moments of Tb is left out.", "The remaining notes are on the crystal's structure and ground state.", "Tb is calculated as trivalent, with its 4f electrons held in the core, so their moment and levels are left out. Its PAW file is pslibrary's, regenerated with an added f projector that was set by agreement with VASP.", "Tb's filled 4f level can really lie above the anions' bands, and narrow the gap greatly.", "The gap in r²SCAN is usually too narrow, unless a real 4f level lies inside it."], "caution": "Some of these results are doubtful; see the notes after them.", "values": {"sites": {"Na": {"Vzz_1e21_V_per_m2": -1.01, "asymmetry": 0.67, "Vzz_axis": "at 30° to its shortest bond (to O)", "isotope": "23Na", "quadrupole_coupling_size_MHz": 2.55, "highest_NQR_line_MHz": 1.37}, "Tb": {"Vzz_1e21_V_per_m2": null}, "H": {"Vzz_1e21_V_per_m2": 4.18, "asymmetry": 0.12, "isotope": "2H", "quadrupole_coupling_size_MHz": 0.289, "highest_NQR_line_MHz": 0.225}, "S": {"Vzz_1e21_V_per_m2": -0.41, "asymmetry": 0.8, "isotope": "33S", "quadrupole_coupling_size_MHz": 0.688, "highest_NQR_line_MHz": 0.379}, "O1": {"Vzz_1e21_V_per_m2": -16.3, "asymmetry": 0.67, "isotope": "17O", "quadrupole_coupling_size_MHz": 10.1, "highest_NQR_line_MHz": 2.82}, "O2": {"Vzz_1e21_V_per_m2": 12.8, "asymmetry": 0.17, "isotope": "17O", "quadrupole_coupling_size_MHz": 7.95, "highest_NQR_line_MHz": 2.37}, "O3": {"Vzz_1e21_V_per_m2": 13.6, "asymmetry": 0.06, "isotope": "17O", "quadrupole_coupling_size_MHz": 8.42, "highest_NQR_line_MHz": 2.52}, "O4": {"Vzz_1e21_V_per_m2": 12.9, "asymmetry": 0.18, "isotope": "17O", "quadrupole_coupling_size_MHz": 7.99, "highest_NQR_line_MHz": 2.38}, "O5": {"Vzz_1e21_V_per_m2": 13.6, "asymmetry": 0.17, "isotope": "17O", "quadrupole_coupling_size_MHz": 8.41, "highest_NQR_line_MHz": 2.51}}}, "structure": {"cell": {"a": 6.848, "c": 12.687}, "sites": [["Na", "3a", 0.4733, 0, "1/3"], ["Tb", "3b", 0.4369, 0, "5/6"], ["H", "6c", 0.0425, 0.9506, 0.5432], ["S", "6c", 0.014, 0.4567, 0.4074], ["O", "3b", 0.0878, 0, "5/6"], ["O", "6c", 0.126, 0.3846, 0.9947], ["O", "6c", 0.1274, 0.6209, 0.8503], ["O", "6c", 0.1332, 0.6485, 0.3339], ["O", "6c", 0.1725, 0.414, 0.4682]], "relaxed_in": "r²SCAN", "starting_structure": "a calculated one from the Materials Project"}, "ground_state": {"method": "r²SCAN", "program": "our DFT code", "energy_above_hull_meV_per_atom": 0, "magnetic_order_without_4f_moments": "none"}, "notes_on_the_results": {"notes": ["In 10²¹ V/m², Vzz comes out as +5.13 (asymmetry 0.90) at Tb. That isn't given as a value, since the 4f electrons are frozen as a round shell, which leaves out their own gradient.", "Where the asymmetry is near 1, Vzz's sign and axis say little."]}, "run_times": {"this_property": ["Our DFT code, r²SCAN single point with electric field gradients (45 atoms, 108 k-points): 22 s on 16 vCPUs (AMD EPYC)."]}}